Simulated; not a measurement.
{"formula": "Rh3CuIn4", "space_group": "I4/mmm", "property": "relaxed structure and formation energy", "method": {"name": "r²SCAN", "program": "dft", "known_error": "On alloys and other crystals with few anions or none in our tests, it missed measured formation enthalpies by 0.05 eV per atom and volumes by 1.5% on average. Its competing phases and elements may have used any of our builds. Put on one zero, their energies agreed within 0.13 meV per atom in nine of ten, but about one magnetic run in fifty ended in another state."}, "notes": ["A learned potential took the relaxation's first steps, and DFT finished it. No distortion of lower symmetry was looked for, except any that an order of spins or orbitals brings, so the crystal may be unstable against one.", "The hull is built from a list of measured and predicted phases of these elements, in the same method. Most of those were relaxed by a learned potential and then loosely by DFT, which in a few left the potential's cell as it was.", "In our tests the cohesive energies of 22 transition metals missed by 0.4 eV per atom on average, and a compound carries its elements' errors in proportion.", "The states at the Fermi level are averaged over about 0.1 eV.", "A label such as Rh1 counts that element's sites, in the structure's order.", "The formation energy is relative to fcc Rh, fcc Cu and tetragonal In.", "Our list of phases has no other structure of this formula, so none was compared."], "structure": {"cell": {"a": 4.398, "c": 13.67}, "sites": [["Rh", "2a", 0, 0, 0], ["Rh", "4e", 0, 0, 0.2459], ["Cu", "2b", 0, 0, 0.5], ["In", "8g", 0, 0.5, 0.1258]], "relaxed_in": "r²SCAN", "before_relaxation": {"source": "a calculated one from the Alexandria database", "space_group": "I4/mmm", "cell": {"a": 4.445, "c": 13.876}, "sites": [["Rh", "2a", 0, 0, 0], ["Rh", "4e", 0, 0, 0.2455], ["Cu", "2b", 0, 0, 0.5], ["In", "8g", 0, 0.5, 0.1259]]}}, "values": {"formation_energy_eV_per_atom": -0.357, "energy_above_hull_meV_per_atom": 77, "cohesive_energy_eV_per_atom": 4.08, "band_gap_eV": 0.0, "states_at_fermi_level_per_eV_per_atom": 0.42, "unenhanced_sommerfeld_coefficient_mJ_per_K2_per_mol_of_atoms": 1.0, "density_g_per_cm3": 10.45, "volume_Å3_per_atom": 16.52, "magnetic_order": "none", "dimensions_of_bonding": 3, "is_polar": false, "nearest_neighbours_Å": {"Rh–In": 2.74, "Cu–In": 2.79}, "neighbours": {"Rh1": "8 In at 2.79 Å and 4 Cu at 3.11 Å", "Rh2": "8 In (4 at 2.74 and 4 at 2.81 Å) and 4 Rh at 3.11 Å", "Cu": "8 In at 2.79 Å and 4 Rh at 3.11 Å", "In": "6 Rh (2 at 2.74, 2 at 2.79 and 2 at 2.81 Å), 2 Cu at 2.79 Å and 4 In at 3.11 Å"}, "lowest_mixture_of_other_formulas": [{"formula": "Rh5In6", "space_group": "P-3m1", "share_of_atoms": 0.764, "formation_energy_eV_per_atom": -0.512, "structure_is_from": "our own calculations"}, {"formula": "Cu", "share_of_atoms": 0.125}, {"formula": "RhIn3", "space_group": "P4_2/mnm", "share_of_atoms": 0.111, "formation_energy_eV_per_atom": -0.392, "structure_is_from": "the Materials Project"}], "energy_above_that_mixture_meV_per_atom": 77}, "notes_on_the_results": {"notes": ["No lower state came from starting with parallel or opposed spins."]}, "run_times": {"relaxation_and_ground_state": ["The learned potential PET-MAD, first guess at the structure, which DFT may not use (8 atoms): 10 s on 4 vCPUs (AMD EPYC).", "r²SCAN single point, 11 runs: from 6 s (8 atoms, 243 k-points, light settings) to 24 s (16 atoms, 128 k-points, spin-polarised, light settings) on 4 vCPUs (AMD EPYC), summing to 2.1 min.", "r²SCAN single point, 2 runs (16 atoms, spin-polarised, light settings): 11 s (128 k-points) and 12 s (144 k-points) on 16 vCPUs (AMD EPYC).", "r²SCAN relaxation (8 atoms, 288 k-points, 9 steps): 21 s on 4 vCPUs (AMD EPYC).", "r²SCAN relaxation (8 atoms, 800 k-points, 6 steps): 13 s on 16 vCPUs (AMD EPYC).", "r²SCAN single point with band energies (8 atoms, 400 k-points, bands at 172 k-points): 21 s on 4 vCPUs (AMD EPYC).", "Together these used 21 vCPU-minutes."]}}